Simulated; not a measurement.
{"formula": "C10H10N4O", "space_group": "Cc", "property": "electric field gradients and quadrupole couplings", "method": {"name": "r²SCAN+rVV10", "program": "dft", "known_error": "In our tests on 74 crystals, 83 quadrupole couplings of various elements lay typically 10% from the measured ones, and within 25% four times in five, though small ones can be far off."}, "notes": ["The gradients are for atoms at rest. Vzz is the tensor's principal value of largest size. A coupling is the size of eQVzz/h, for the isotope's tabulated quadrupole moment Q (Stone, IAEA, INDC(NDS)-0833, 2021). A site's number counts its element's sites in the structure's order.", "Our tests had no ²H, and no ¹⁴N in a molecule. Where water or a CH₃, NH₃ or NH₄ group turns, a measured coupling is an average, and can be far smaller.", "The remaining notes are on the crystal's structure and ground state.", "In a crystal of molecules, the gap in r²SCAN+rVV10 was typically 35 to 45% narrower than by G₀W₀ in our tests."], "caution": "Some of these results are doubtful; see the notes after them.", "values": {"sites": {"C1": {"Vzz_1e21_V_per_m2": 3.22, "asymmetry": 0.03}, "C2": {"Vzz_1e21_V_per_m2": 3.09, "asymmetry": 0.08}, "C3": {"Vzz_1e21_V_per_m2": 3.04, "asymmetry": 0.15}, "C4": {"Vzz_1e21_V_per_m2": 2.21, "asymmetry": 0.5}, "C5": {"Vzz_1e21_V_per_m2": 2.45, "asymmetry": 0.61}, "C6": {"Vzz_1e21_V_per_m2": -2.18, "asymmetry": 0.96}, "C7": {"Vzz_1e21_V_per_m2": -0.77, "asymmetry": 0.79}, "C8": {"Vzz_1e21_V_per_m2": 2.83, "asymmetry": 0.14}, "C9": {"Vzz_1e21_V_per_m2": 2.92, "asymmetry": 0.16}, "C10": {"Vzz_1e21_V_per_m2": 3.57, "asymmetry": 0.35}, "H1": {"Vzz_1e21_V_per_m2": 2.88, "asymmetry": 0.04, "isotope": "2H", "quadrupole_coupling_size_MHz": 0.199, "highest_NQR_line_MHz": 0.151}, "H2": {"Vzz_1e21_V_per_m2": 2.84, "asymmetry": 0.05, "isotope": "2H", "quadrupole_coupling_size_MHz": 0.196, "highest_NQR_line_MHz": 0.15}, "H3": {"Vzz_1e21_V_per_m2": 2.9, "asymmetry": 0.06, "isotope": "2H", "quadrupole_coupling_size_MHz": 0.2, "highest_NQR_line_MHz": 0.153}, "H4": {"Vzz_1e21_V_per_m2": 2.83, "asymmetry": 0.06, "isotope": "2H", "quadrupole_coupling_size_MHz": 0.196, "highest_NQR_line_MHz": 0.15}, "H5": {"Vzz_1e21_V_per_m2": 2.43, "asymmetry": 0.21, "isotope": "2H", "quadrupole_coupling_size_MHz": 0.168, "highest_NQR_line_MHz": 0.135}, "H6": {"Vzz_1e21_V_per_m2": 2.88, "asymmetry": 0.06, "isotope": "2H", "quadrupole_coupling_size_MHz": 0.199, "highest_NQR_line_MHz": 0.152}, "H7": {"Vzz_1e21_V_per_m2": 2.67, "asymmetry": 0.05, "isotope": "2H", "quadrupole_coupling_size_MHz": 0.185, "highest_NQR_line_MHz": 0.141}, "H8": {"Vzz_1e21_V_per_m2": 2.91, "asymmetry": 0.05, "isotope": "2H", "quadrupole_coupling_size_MHz": 0.201, "highest_NQR_line_MHz": 0.154}, "H9": {"Vzz_1e21_V_per_m2": 2.66, "asymmetry": 0.07, "isotope": "2H", "quadrupole_coupling_size_MHz": 0.184, "highest_NQR_line_MHz": 0.141}, "H10": {"Vzz_1e21_V_per_m2": 3.57, "asymmetry": 0.14, "isotope": "2H", "quadrupole_coupling_size_MHz": 0.247, "highest_NQR_line_MHz": 0.194}, "O": {"Vzz_1e21_V_per_m2": -21.0, "asymmetry": 0.66, "isotope": "17O", "quadrupole_coupling_size_MHz": 13.0, "highest_NQR_line_MHz": 3.63}, "N1": {"Vzz_1e21_V_per_m2": -8.83, "asymmetry": 0.38, "Vzz_axis": "at 85° to its shortest bond (to C)", "isotope": "14N", "quadrupole_coupling_size_MHz": 4.36, "highest_NQR_line_MHz": 3.69}, "N2": {"Vzz_1e21_V_per_m2": -6.04, "asymmetry": 0.61, "Vzz_axis": "at 87° to the line to its nearest atom, an H", "isotope": "14N", "quadrupole_coupling_size_MHz": 2.99, "highest_NQR_line_MHz": 2.69}, "N3": {"Vzz_1e21_V_per_m2": -13.0, "asymmetry": 0.27, "Vzz_axis": "at 70° to its shortest bond (to O)", "isotope": "14N", "quadrupole_coupling_size_MHz": 6.42, "highest_NQR_line_MHz": 5.25}, "N4": {"Vzz_1e21_V_per_m2": -9.61, "asymmetry": 0.75, "Vzz_axis": "at 32° to its shortest bond (to C)", "isotope": "14N", "quadrupole_coupling_size_MHz": 4.75, "highest_NQR_line_MHz": 4.46}}}, "structure": {"cell": {"a": 4.47, "b": 22.922, "c": 9.219, "beta": 98.49}, "sites": [["C", "4a", 0, 0.0143, 0], ["C", "4a", 0.0055, 0.0911, 0.1785], ["C", "4a", 0.1099, 0.0374, 0.1371], ["C", "4a", 0.1042, 0.3798, 0.9845], ["C", "4a", 0.1761, 0.4016, 0.4468], ["C", "4a", 0.2295, 0.3167, 0.1729], ["C", "4a", 0.2831, 0.3292, 0.0258], ["C", "4a", 0.2846, 0.4553, 0.4051], ["C", "4a", 0.2894, 0.3785, 0.5835], ["C", "4a", 0.4374, 0.1307, 0.845], ["H", "4a", 0.0839, 0.0275, 0.4689], ["H", "4a", 0.0906, 0.1103, 0.2839], ["H", "4a", 0.0865, 0.4035, 0.8822], ["H", "4a", 0.2036, 0.4728, 0.2971], ["H", "4a", 0.2731, 0.2652, 0.3606], ["H", "4a", 0.2096, 0.3365, 0.6159], ["H", "4a", 0.2307, 0.1049, 0.8217], ["H", "4a", 0.2775, 0.0132, 0.2104], ["H", "4a", 0.3812, 0.1719, 0.8937], ["H", "4a", 0.4885, 0.2474, 0.2184], ["O", "4a", 0.1098, 0.2414, 0.5059], ["N", "4a", 0.0315, 0.3573, 0.2036], ["N", "4a", 0.3479, 0.2747, 0.2617], ["N", "4a", 0.4571, 0.3013, 0.9436], ["N", "4a", 0.4591, 0.103, 0.5894]], "relaxed_in": "r²SCAN+rVV10", "starting_structure": "a measured one from the Crystallography Open Database"}, "ground_state": {"method": "r²SCAN+rVV10", "program": "dft", "energy_above_hull_meV_per_atom": 303, "magnetic_order": "none"}, "notes_on_the_results": {"notes": ["By Löwdin's projections, N1's p orbital along the axis of Vzz holds 1.54 electrons, and the two across it 1.12 each on average; N3's p orbital along the axis of Vzz holds 1.57 electrons, and the two across it 0.98 each on average; N4's p orbital along the axis of Vzz holds 1.54 electrons, and the two across it 1.10 each on average. These counts move charge from anions to cations, so they compare only between sites with like neighbours, and to about 0.03 electron. In our tests such counts followed large changes of a gradient, but not always those of about 10%.", "Where the asymmetry is near 1, Vzz's sign and axis say little.", "The remaining notes are on the crystal's structure and ground state.", "Its volume ends 5% smaller than in the measured structure from which it began. The calculation leaves out thermal and zero-point expansion."]}, "run_times": {"this_property": ["r²SCAN+rVV10 single point with electric field gradients (50 atoms, 108 k-points): 35 s on 16 vCPUs (AMD EPYC).", "r²SCAN+rVV10 single point (50 atoms, 108 k-points): 42 s on 16 vCPUs (AMD EPYC).", "Together these used 21 vCPU-minutes."]}}